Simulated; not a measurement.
{"formula": "ScTiSi2", "space_group": "Amm2", "property": "electric field gradients and quadrupole couplings", "method": {"name": "r²SCAN", "program": "dft", "known_error": "In our tests on 74 crystals, 83 quadrupole couplings of various elements lay typically 10% from the measured ones, and within 25% four times in five, though small ones can be far off."}, "notes": ["The gradients are for atoms at rest. Vzz is the tensor's principal value of largest size. A coupling is the size of eQVzz/h, for the isotope's tabulated quadrupole moment Q (Stone, IAEA, INDC(NDS)-0833, 2021). A site's number counts its element's sites in the structure's order."], "caution": "Some of these results are doubtful; see the notes after them.", "values": {"sites": {"Sc": {"Vzz_1e21_V_per_m2": 0.45, "asymmetry": 0.39, "Vzz_axis": "along b", "isotope": "45Sc", "quadrupole_coupling_size_MHz": 2.41, "highest_NQR_line_MHz": 0.508}, "Ti": {"Vzz_1e21_V_per_m2": 0.79, "asymmetry": 0.7, "isotope": "49Ti", "quadrupole_coupling_size_MHz": 4.74, "highest_NQR_line_MHz": 0.963}, "Si1": {"Vzz_1e21_V_per_m2": -1.46, "asymmetry": 0.65}, "Si2": {"Vzz_1e21_V_per_m2": -1.75, "asymmetry": 0.04}}}, "structure": {"cell": {"a": 3.643, "b": 3.731, "c": 9.625}, "sites": [["Sc", "2a", 0, 0, 0], ["Ti", "2b", 0.5, 0, 0.2802], ["Si", "2a", 0, 0, 0.7258], ["Si", "2b", 0.5, 0, 0.5615]], "relaxed_in": "r²SCAN", "starting_structure": "a calculated one from the Open Quantum Materials Database"}, "ground_state": {"method": "r²SCAN", "program": "dft", "energy_above_hull_meV_per_atom": 53, "magnetic_order": "none"}, "notes_on_the_results": {"notes": ["At Ti, Si1 and Si2, a coarser mesh of k-points may change the gradient by up to a quarter, or by 0.04 × 10²¹ V/m² where it is small."]}, "run_times": {"this_property": ["r²SCAN single point with electric field gradients, 2 runs (4 atoms): 12 s (5,760 k-points) and 31 s (15,120 k-points) on 16 vCPUs (AMD EPYC)."]}}